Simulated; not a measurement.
{"formula": "ZrIr3", "space_group": "Pm-3m", "property": "pair of antisites", "of": {"defect": "Ir and Zr on each other's sites", "charge": 0}, "method": {"name": "r²SCAN supercell, relaxed in a fixed cell", "program": "dft", "known_error": "It wasn't checked against measurement; in our tests larger cells changed it by up to 0.52 eV, and may change it by more where the two atoms aren't neighbours or leave their sites."}, "notes": ["Two nearby atoms of unlike elements, from among Ir and Zr, were exchanged in a supercell of 48 atoms that repeats every 9.7 Å, and all atoms were relaxed in the fixed cell.", "The values leave out spin–orbit coupling."], "structure": {"cell": {"a": 3.955}, "sites": [["Zr", "1a", 0, 0, 0], ["Ir", "3c", 0, 0.5, 0.5]], "relaxed_in": "r²SCAN", "starting_structure": "a measured one from the Crystallography Open Database"}, "values": {"energy_to_exchange_two_nearby_atoms_eV": 3.3}, "ground_state": {"method": "r²SCAN", "program": "dft", "energy_above_hull_meV_per_atom": 0, "magnetic_order": "none"}, "notes_on_the_results": {"notes": ["The pair is Ir–Zr (2.80 Å), whose exchange takes 3.30 eV.", "The mean distance to the atoms that were nearest to each site goes from 2.80 to 2.83 Å with Zr on Ir's site (9 Ir and 3 Zr, which end at 2.70 to 3.00 Å) and from 2.80 to 2.73 Å with Ir on Zr's site (1 Zr and 11 Ir).", "A learned potential (PET-OMat) gave DFT its first guess, and found no other low minimum by pushing the atoms around this pair, leaving aside any in which it goes back."]}, "run_times": {"this_property": ["The learned potential PET-OMat, relaxations of a supercell with an antisite pair (48 atoms, 1 defect position): 16 s on 16 vCPUs (AMD EPYC).", "r²SCAN relaxation in a fixed cell, 2 runs (48 atoms, 3×3×3 k-mesh): 59 s (4 steps) and 77 s (5 steps) on 16 vCPUs (AMD EPYC).", "r²SCAN single point, 3 runs (48 atoms): from 1.8 min (3×3×3 k-mesh, spin-polarised) to 4.0 min (6×6×6 k-mesh) on 16 vCPUs (AMD EPYC), summing to 7.6 min.", "r²SCAN single point, 2 runs (4 atoms): 7 s (324 k-points) and 25 s (2,592 k-points) on 4 vCPUs (AMD EPYC).", "Together these used 2.7 vCPU-hours.", "Its runs, timed or not, include those on the perfect crystal."]}}